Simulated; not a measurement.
{"formula": "AgGaSe2", "space_group": "I-42d", "property": "formation and cohesive energy", "units": {"formation energy": "eV per atom", "cohesive energy": "eV per atom"}, "notes": ["The measured volume is a single paper's, mostly at room temperature, and other papers' can differ from it by 1 or 2%.", "These energies are for 0 K, without zero-point motion, and without spin–orbit coupling unless their method names it.", "The starting structure is a measured one from the Crystallography Open Database, with 8 atoms in the primitive cell.", "A method without structure_from relaxed the crystal itself. Its time sums all of its runs on this crystal, with any search of magnetic orders. A method with structure_from starts from that ground state, whose runs its time leaves out, and so does one with relaxed_again_from, which then relaxes the crystal by its own method. Runs on elements and free atoms, which many crystals share, are mostly left out too. Machines differ, so like runs' times can differ severalfold. K-points are counted before symmetry."], "calculated": {"the local density approximation": [{"method": "LDA", "program": "our DFT code", "notes": ["Its PAW files were made for PBE, and in tests two programs' LDA formation energies typically differed by 0.01 eV per atom, and by 0.02 in oxides."], "values": {"formation energy": -0.394}, "volume_above_measured_percent": -3.3, "vCPU_hours": 0.17, "longest_run": "Our DFT code, LDA single point with band energies (8 atoms, 147 k-points, bands at 70 k-points): 53 s on 4 vCPUs (Intel Xeon)"}], "GGAs": [{"method": "AM05", "program": "VASP 6.6.1", "values": {"formation energy": -0.426}, "volume_above_measured_percent": 1.2}, {"method": "BLYP", "program": "our DFT code", "values": {"formation energy": -0.491}, "volume_above_measured_percent": 13.4, "vCPU_hours": 0.34, "longest_run": "Our DFT code, BLYP relaxation (8 atoms, 5×5×5 k-mesh, 6 steps): 79 s on 4 vCPUs (Intel Xeon)"}, {"method": "PBE", "program": "VASP 6.6.1", "values": {"formation energy": -0.451}, "volume_above_measured_percent": 6.2}, {"method": "PBE", "program": "our DFT code", "values": {"formation energy": -0.454}, "volume_above_measured_percent": 6.1, "vCPU_hours": 0.19, "longest_run": "Our DFT code, PBE relaxation (8 atoms, 5×5×5 k-mesh, 6 steps): 1.7 min on 4 vCPUs (Intel Xeon)"}, {"method": "PBEsol", "program": "our DFT code", "values": {"formation energy": -0.412}, "volume_above_measured_percent": 0.1, "vCPU_hours": 0.17, "longest_run": "Our DFT code, PBEsol relaxation (8 atoms, 5×5×5 k-mesh, 5 steps): 56 s on 4 vCPUs (Intel Xeon)"}, {"method": "PBEsol", "program": "VASP 6.6.1", "values": {"formation energy": -0.409}, "volume_above_measured_percent": 0.3}, {"method": "revPBE", "program": "our DFT code", "values": {"formation energy": -0.438}, "volume_above_measured_percent": 9.4, "vCPU_hours": 0.21, "longest_run": "Our DFT code, revPBE relaxation (8 atoms, 5×5×5 k-mesh, 6 steps): 54 s on 4 vCPUs (Intel Xeon)"}, {"method": "RPBE", "program": "our DFT code", "values": {"formation energy": -0.437}, "volume_above_measured_percent": 10.7, "vCPU_hours": 0.22, "longest_run": "Our DFT code, RPBE relaxation (8 atoms, 5×5×5 k-mesh, 6 steps): 54 s on 4 vCPUs (Intel Xeon)"}], "GGAs with dispersion forces": [{"method": "BEEF-vdW", "program": "VASP 6.6.1", "values": {"formation energy": -0.45}, "volume_above_measured_percent": 9.4}, {"method": "optB86b-vdW", "program": "VASP 6.6.1", "values": {"formation energy": -0.395}, "volume_above_measured_percent": 3.3}, {"method": "optB88-vdW", "program": "VASP 6.6.1", "values": {"formation energy": -0.42}, "volume_above_measured_percent": 5.5}, {"method": "PBE+D3", "program": "our DFT code", "values": {"formation energy": -0.398}, "volume_above_measured_percent": 1.6, "vCPU_hours": 0.17, "longest_run": "Our DFT code, PBE+D3 relaxation (8 atoms, 5×5×5 k-mesh, 5 steps): 34 s on 4 vCPUs (Intel Xeon)"}, {"method": "rev-vdW-DF2", "program": "VASP 6.6.1", "values": {"formation energy": -0.402}, "volume_above_measured_percent": 3.8}, {"method": "revPBE+D3", "program": "our DFT code", "values": {"formation energy": -0.361}, "volume_above_measured_percent": 0.2, "vCPU_hours": 0.11, "longest_run": "Our DFT code, revPBE+D3 relaxation (8 atoms, 5×5×5 k-mesh, 4 steps): 27 s on 4 vCPUs (Intel Xeon)"}, {"method": "rVV10", "program": "VASP 6.6.1", "values": {"formation energy": -0.398}, "volume_above_measured_percent": 7.7}, {"method": "vdW-DF-cx", "program": "VASP 6.6.1", "values": {"formation energy": -0.377}, "volume_above_measured_percent": 1.6}, {"method": "vdW-DF2", "program": "VASP 6.6.1", "values": {"formation energy": -0.453}, "volume_above_measured_percent": 16.7}, {"method": "vdW-DF3-opt2", "program": "VASP 6.6.1", "values": {"formation energy": -0.396}, "volume_above_measured_percent": 3.2}], "meta-GGAs": [{"method": "LAK", "program": "VASP 6.6.1", "values": {"formation energy": -0.604}, "volume_above_measured_percent": 8.8}, {"method": "MS2", "program": "VASP 6.6.1", "values": {"formation energy": -0.404}, "volume_above_measured_percent": 1.6}, {"method": "OFR2", "program": "VASP 6.6.1", "notes": ["In our tests this functional took one or more elements, which it isn't run on, to energies that seem too low by over 0.1 eV per atom. A compound could do the same."], "values": {"formation energy": -0.463}, "volume_above_measured_percent": 0.1}, {"method": "revTPSS", "program": "VASP 6.6.1", "notes": ["In our tests this functional took one or more elements, which it isn't run on, to energies that seem too low by over 0.1 eV per atom. A compound could do the same."], "values": {"formation energy": -0.374}, "volume_above_measured_percent": 2.7}, {"method": "r²SCAN", "program": "our DFT code", "values": {"formation energy": -0.542, "cohesive energy": 3.23}, "volume_above_measured_percent": 2.5, "vCPU_hours": 0.13, "longest_run": "Our DFT code, r²SCAN single point (8 atoms, 75 k-points, spin-polarised): 30 s on 4 vCPUs (Intel Xeon 6975P-C)"}, {"method": "r²SCAN", "program": "VASP 6.6.1", "values": {"formation energy": -0.539, "cohesive energy": 3.23}, "volume_above_measured_percent": 2.5}, {"method": "r²SCAN", "program": "ABINIT 10.8.3", "values": {"formation energy": -0.538}, "volume_above_measured_percent": 2.4}, {"method": "r²SCAN+D3", "program": "our DFT code", "values": {"formation energy": -0.521}, "volume_above_measured_percent": 0.8, "vCPU_hours": 0.17, "longest_run": "Our DFT code, r²SCAN+D3 single point with band energies (8 atoms, 147 k-points, bands at 70 k-points): 41 s on 4 vCPUs (Intel Xeon)"}, {"method": "r²SCAN+D4", "program": "our DFT code", "values": {"formation energy": -0.528}, "volume_above_measured_percent": 1.1, "vCPU_hours": 0.15, "longest_run": "Our DFT code, r²SCAN+D4 single point with band energies (8 atoms, 147 k-points, bands at 3 k-points): 29 s on 4 vCPUs (Intel Xeon)"}, {"method": "r²SCAN+rVV10", "program": "our DFT code", "values": {"formation energy": -0.515, "cohesive energy": 3.42}, "volume_above_measured_percent": 0.9, "vCPU_hours": 0.27, "longest_run": "Our DFT code, r²SCAN+rVV10 relaxation (8 atoms, 5×5×5 k-mesh, 4 steps): 86 s on 4 vCPUs (Intel Xeon)"}, {"method": "r²SCAN-L", "program": "VASP 6.6.1", "notes": ["In our tests this functional took one or more elements, which it isn't run on, to energies that seem too low by over 0.1 eV per atom. A compound could do the same."], "values": {"formation energy": -0.501}, "volume_above_measured_percent": 3.8}, {"method": "SCAN", "program": "VASP 6.6.1", "values": {"formation energy": -0.475}, "volume_above_measured_percent": 1.8}], "hybrid functionals": [{"method": "B3LYP", "program": "our DFT code", "values": {"formation energy": -0.605}, "volume_above_measured_percent": 9.2, "vCPU_hours": 2.6, "longest_run": "Our DFT code, B3LYP single point (8 atoms, 75 k-points, spin-polarised): 3.2 min on 16 vCPUs (Intel Xeon)"}, {"method": "HSE06", "program": "our DFT code", "values": {"formation energy": -0.581}, "volume_above_measured_percent": 3.6, "vCPU_hours": 5.0, "longest_run": "Our DFT code, HSE06 single point (8 atoms, 75 k-points, spin-polarised): 6.0 min on 16 vCPUs (Intel Xeon)"}, {"method": "HSE06", "program": "VASP 6.6.1", "values": {"formation energy": -0.579}, "volume_above_measured_percent": 3.7}, {"method": "HSE06+D3", "program": "our DFT code", "values": {"formation energy": -0.53}, "volume_above_measured_percent": -1.2, "vCPU_hours": 2.8, "longest_run": "Our DFT code, HSE06+D3 single point (8 atoms, 75 k-points, spin-polarised): 3.5 min on 16 vCPUs (Intel Xeon)"}, {"method": "HSEsol", "program": "our DFT code", "values": {"formation energy": -0.565}, "volume_above_measured_percent": -0.4, "vCPU_hours": 3.5, "longest_run": "Our DFT code, HSEsol single point (8 atoms, 75 k-points, spin-polarised): 5.0 min on 16 vCPUs (Intel Xeon)"}, {"method": "PBE0", "program": "our DFT code", "values": {"formation energy": -0.591}, "volume_above_measured_percent": 3.3, "vCPU_hours": 2.7, "longest_run": "Our DFT code, PBE0 relaxation (8 atoms, 75 k-points, 4 steps): 2.8 min on 16 vCPUs (Intel Xeon)"}, {"method": "r²SCAN0", "program": "our DFT code", "values": {"formation energy": -0.652}, "volume_above_measured_percent": 1.7, "vCPU_hours": 7.0, "longest_run": "Our DFT code, r²SCAN0 relaxation (8 atoms, 75 k-points, 4 steps): 9.6 min on 16 vCPUs (Intel Xeon)"}, {"method": "r²SCANh", "program": "our DFT code", "values": {"formation energy": -0.588}, "volume_above_measured_percent": 2.2, "vCPU_hours": 2.7, "longest_run": "Our DFT code, r²SCANh single point (8 atoms, 75 k-points, spin-polarised): 3.4 min on 16 vCPUs (Intel Xeon)"}]}}